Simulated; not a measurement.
{"formula": "HfRu", "space_group": "Pm-3m", "property": "relaxed structure and ground state", "method": {"name": "vdW-DF-cx", "program": "VASP 6.6.1", "in_general": "The crystal is relaxed with density functional theory in VASP, a plane-wave PAW code, using vdW-DF-cx, a nonlocal van der Waals functional, with spin. DFT starts from a learned potential's guess (PET-MAD or PET-OMat) where that lies near the starting structure, and from the starting structure too where the guess goes far. A few collinear magnetic orders are tried wherever a moment survives, and the relaxation keeps the starting symmetry unless such an order lowers it. All this is at 0 K, for perfectly ordered crystals, without zero-point energy, spin–orbit coupling or a Hubbard U. VASP gives the energies, forces and stresses, and our own optimiser moves the atoms and the cell, with the stress corrected for the finite cutoff."}, "values": {"volume_Å3_per_atom": 16.53, "density_g_per_cm3": 14.04, "formation_energy_eV_per_atom": -0.786, "band_gap_eV": 0.0, "magnetic_order": "none"}, "structure": {"cell": {"a": 3.209}, "sites": [["Hf", "1a", 0, 0, 0], ["Ru", "1b", 0.5, 0.5, 0.5]], "relaxed_in": "vdW-DF-cx", "starting_structure": "a measured one from the Crystallography Open Database", "before_relaxation": {"space_group": "Pm-3m", "cell": {"a": 3.233}, "sites": [["Hf", "1a", 0, 0, 0], ["Ru", "1b", 0.5, 0.5, 0.5]]}}, "measured": ["Measured at an unlisted temperature: a = 3.233 Å (Moscow university chemistry bulletin 27, 96, 1972; COD 1538250). The relaxed volume is 2.2% smaller."], "notes_on_the_results": {"notes": ["Relaxed HfRu: space group Pm-3m, 2 atoms in the primitive cell, 16.53 Å³ per atom, 14.04 g/cm³", "Neighbours: Hf has 8 Ru at 2.78 Å and 6 Hf at 3.21 Å. Ru has 8 Hf at 2.78 Å and 6 Ru at 3.21 Å.", "Formation energy: −0.786 eV per atom, from hcp Hf (space group P6_3/mmc) and hcp Ru (space group P6_3/mmc).", "Magnetism: no moments. No lower state came from starting with parallel spins.", "Band gap (vdW-DF-cx): none, so it is a metal. Its electrons could fill whole bands, but these overlap the next by at least 1.69 eV. The density of states at the Fermi level, averaged over about 0.1 eV, is 0.20 per eV per atom."]}, "run_times": {"this_calculation": ["VASP, vdW-DF-cx single point, 3 runs (2 atoms, light settings): from 6 s (1,372 k-points) to 23 s (128 k-points, spin-polarised) on 16 vCPUs (AMD EPYC), summing to 40 s.", "The learned potential PET-OMat, finite-difference Hessian to precondition DFT's relaxation, 2 runs (2 atoms): 9 to 12 s each on 4 vCPUs (Intel Xeon).", "VASP, vdW-DF-cx relaxation, 2 runs (2 atoms, 3 steps): 23 s (3,456 k-points) and 41 s (1,372 k-points) on 16 vCPUs (AMD EPYC).", "VASP, vdW-DF-cx single point with band energies (2 atoms, 1,372 k-points, bands at 140 k-points): 24 s on 16 vCPUs (AMD EPYC).", "Together these used 36 vCPU-minutes."]}}